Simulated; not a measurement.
{"formula": "CuMnRhSe4", "space_group": "Imma", "property": "electric field gradients and quadrupole couplings", "method": {"name": "r²SCAN", "program": "dft", "known_error": "In our tests on 74 crystals, none a known magnet or with a U, 83 quadrupole couplings lay typically 10% from the measured ones, but small ones can be far off, and in four salts with nearly degenerate d orbitals Fe's Mössbauer splittings were mostly 1.6 to 3 times too large."}, "notes": ["The gradients are for atoms at rest. Vzz is the tensor's principal value of largest size. A coupling is the size of eQVzz/h, for the isotope's tabulated quadrupole moment Q (Stone, IAEA, INDC(NDS)-0833, 2021). A site's number counts its element's sites in the structure's order.", "The gradients are those of the magnetic state, whose order, uneven filling of the orbitals or slight distortion can give a site a gradient or an asymmetry that the structure's symmetry forbids. Where it makes a site's atoms differ, the largest is given. An NQR line leaves out the hyperfine field of that order, which would split it.", "The remaining notes are on the crystal's structure and ground state.", "Without a U, r²SCAN can turn an insulating sulfide or selenide with moments into a metal, as r²SCAN did GaV₄S₈ in our tests, though most such metals had no gap in HSE06 either.", "r²SCAN can give a metal moments that are too large, or that the real one lacks, and can choose the wrong order."], "caution": "Some of these results are doubtful; see the notes after them.", "values": {"sites": {"Cu": {"Vzz_1e21_V_per_m2": -0.16, "asymmetry": 0.88, "Vzz_axis": "along c", "isotope": "63Cu", "quadrupole_coupling_size_MHz": 0.832, "highest_NQR_line_MHz": 0.466}, "Mn": {"Vzz_1e21_V_per_m2": 0.64, "asymmetry": 0.35, "isotope": "55Mn", "quadrupole_coupling_size_MHz": 5.07, "highest_NQR_line_MHz": 1.49}, "Rh": {"Vzz_1e21_V_per_m2": -2.16, "asymmetry": 0.38}, "Se1": {"Vzz_1e21_V_per_m2": 2.89, "asymmetry": 0.12}, "Se2": {"Vzz_1e21_V_per_m2": -2.71, "asymmetry": 0.2}}}, "structure": {"cell": {"a": 7.259, "b": 7.408, "c": 10.306}, "sites": [["Cu", "4e", 0, 0.25, 0.6266], ["Mn", "4c", 0.25, 0.25, 0.25], ["Rh", "4a", 0, 0, 0], ["Se", "8h", 0, 0.015, 0.2422], ["Se", "8i", 0.2305, 0.25, 0.0068]], "relaxed_in": "r²SCAN", "starting_structure": "a guess, made by putting other elements into another crystal's structure, and relaxing or resizing it with learned potentials"}, "ground_state": {"method": "r²SCAN", "program": "dft", "energy_above_hull_meV_per_atom": 0, "magnetic_order": "ferromagnetic"}, "notes_on_the_results": {"notes": ["At Cu, a coarser mesh of k-points changes the gradient by 8%.", "By Löwdin's projections, Cu's d orbitals hold 9.72 electrons, and dxy + dx²−y² − (dxz + dyz)/2 − dz² is −0.01, with z along the axis of Vzz. These counts move charge from anions to cations, so they compare only between sites with like neighbours, and to about 0.03 electron. A positive imbalance makes Vzz more positive, but uneven p orbitals, which aren't counted, often outweigh it.", "At Mn, Rh, Se1 and Se2, a coarser mesh of k-points may change the gradient by up to a quarter, or by 0.04 × 10²¹ V/m² where it is small.", "Where the asymmetry is near 1, Vzz's sign and axis say little."]}, "run_times": {"this_property": ["r²SCAN single point with electric field gradients, 2 runs (14 atoms, spin-polarised): 58 s (7×7×7 k-mesh) and 1.7 min (9×9×9 k-mesh) on 16 vCPUs (AMD EPYC).", "r²SCAN single point (14 atoms, 384 k-points, spin-polarised): 1.7 min on 16 vCPUs (AMD EPYC).", "Together these used 69 vCPU-minutes."]}}